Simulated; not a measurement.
{"formula": "CsGeI3", "space_group": "R3m", "property": "relaxed structure and ground state", "method": {"name": "r²SCAN-L", "program": "VASP 6.6.1", "in_general": "The crystal is relaxed with density functional theory in VASP, a plane-wave PAW code, using r²SCAN-L, a meta-GGA functional that takes the density's Laplacian in place of the orbitals' kinetic energy, with spin. DFT starts from a learned potential's guess (PET-MAD or PET-OMat) where that lies near the starting structure, and from the starting structure too where the guess goes far. A few collinear magnetic orders are tried wherever a moment survives, and the relaxation keeps the starting symmetry unless such an order lowers it. All this is at 0 K, for perfectly ordered crystals, without zero-point energy, spin–orbit coupling, a Hubbard U or long-range dispersion forces. VASP gives the energies, forces and stresses, and our own optimiser moves the atoms and the cell, with the stress corrected for the finite cutoff. With moments it converges badly in VASP at these settings. In our tests on 16 small magnets a tenth of its runs failed, and only four crystals had a result after four or more hours on 16 CPUs. Four elements that it doesn't take here converged in it to energies that seem too low by over 0.1 eV per atom, and a compound could do the same.", "caveats": ["Spin–orbit coupling, which is left out, may narrow this gap. In our tests on 207 iodides, pooled over methods from PBE and r²SCAN to hybrids and G₀W₀, it took 0.2 eV off the gap in the median, and up to 0.5.", "In our tests this functional took one or more elements, which it isn't run on, to energies that seem too low by over 0.1 eV per atom. A compound could do the same."]}, "values": {"volume_Å3_per_atom": 44.55, "density_g_per_cm3": 4.37, "formation_energy_eV_per_atom": -0.906, "band_gap_eV": 1.16, "least_direct_gap_eV": 1.16, "magnetic_order": "none"}, "structure": {"cell": {"a": 8.438, "c": 10.838}, "sites": [["Cs", "3a", 0, 0, 0], ["Ge", "3a", 0, 0, 0.4671], ["I", "9b", 0.1638, 0.8362, 0.3415]], "relaxed_in": "r²SCAN-L", "starting_structure": "a measured one from the Crystallography Open Database", "before_relaxation": {"space_group": "R3m", "cell": {"a": 8.358, "c": 10.61}, "sites": [["Cs", "3a", 0, 0, 0], ["Ge", "3a", 0, 0, 0.4706], ["I", "9b", 0.1639, 0.8361, 0.3391]]}}, "measured": ["Measured at an unlisted temperature: a = 8.358 Å and c = 10.610 Å (Stoumpos et al., Journal of the American Chemical Society, 2015; COD 4123710). The relaxed volume is 4.1% larger. In the measured cell, the relaxed fractional coordinates put every atom within 0.05 Å of its measured place."], "notes_on_the_results": {"notes": ["Relaxed CsGeI₃: space group R3m, 5 atoms in the primitive cell, 44.55 Å³ per atom, 4.37 g/cm³", "Neighbours: Cs has 12 I (6 at 4.22, 3 at 4.31 and 3 at 4.41 Å) [CsI₁₂ cuboctahedron]. Ge has 6 I (3 at 2.75 and 3 at 3.35 Å) [GeI₃ trigonal pyramid]. I has 2 Ge at 2.75 and 3.35 Å (167° apart) and 4 Cs (2 at 4.22, 1 at 4.31 and 1 at 4.41 Å).", "Formation energy: −0.906 eV per atom, from bcc Cs (space group Im-3m), Ge (space group Fd-3m) and solid I₂ (space group Cmce).", "Magnetism: no moments survive from a start with parallel spins.", "Band gap (r²SCAN-L): 1.16 eV, direct, at the zone-boundary point k = (0, 0, 1.5). Spin–orbit coupling, which is left out, may narrow this gap. In our tests on 207 iodides, pooled over methods from PBE and r²SCAN to hybrids and G₀W₀, it took 0.2 eV off the gap in the median, and up to 0.5. Here k is in the reciprocal axes of the conventional cell."]}, "run_times": {"this_calculation": ["VASP, r²SCAN-L single point (5 atoms, 3×3×3 k-mesh, spin-polarised, light settings): 2.0 min on 4 vCPUs (AMD EPYC).", "The learned potential PET-OMat, finite-difference Hessian to precondition DFT's relaxation, 2 runs (5 atoms): 11 s each on 4 vCPUs (AMD EPYC).", "VASP, r²SCAN-L relaxation (5 atoms, 3×3×3 k-mesh, 6 steps): 8.9 min on 4 vCPUs (AMD EPYC).", "VASP, r²SCAN-L relaxation (5 atoms, 108 k-points, 5 steps): 4.8 min on 16 vCPUs (AMD EPYC).", "VASP, r²SCAN-L single point with band energies (5 atoms, 54 k-points, bands at 39 k-points): 5.0 min on 4 vCPUs (AMD EPYC).", "Together these used 2.4 vCPU-hours."]}}